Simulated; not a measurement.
{"formula": "PaSbS4", "space_group": "C2/m", "property": "Bader charges", "method": {"name": "r²SCAN+rVV10, with Bader's analysis of the density", "program": "our DFT code", "known_error": "In our tests on over 100 crystals, our DFT code's and VASP's mean charges of an element differed by 0.01 e in the median, and by about 0.3 e at most, in perchlorates, where our DFT code's match a calculation with all the electrons."}, "notes": ["Sites are numbered by element in the order of the structure's list, and are given only where an element's atoms differ by 0.05 e or more.", "A Bader charge is not an oxidation state: in a salt it's usually smaller, and in an alloy it also counts how the atoms share the space.", "Our own script averages the atoms' charges, and gives any maximum of the density on a bond between two like atoms of a non-metal or metalloid to those atoms.", "The values leave out spin–orbit coupling.", "The remaining notes are on the crystal's structure and ground state.", "Few compounds of Pa have been made, so a missing competing phase is likelier than usual.", "Without spin–orbit coupling, a narrow gap in r²SCAN+rVV10 of a compound of Sb, Te, Hg or Tl can be too wide as well as too narrow.", "With spin–orbit coupling a gap in r²SCAN+rVV10 is usually too narrow, so it needn't be nearer the real one than the gap without."], "values": {"mean_charges_e": {"Pa": 2.32, "Sb": 1.33, "S": -0.91}, "charges_of_unlike_sites_e": {"S1": -0.88, "S2": -0.95}, "mean_basin_volumes_Å3": {"Pa": 19.0, "Sb": 20.4, "S": 29.9}}, "structure": {"cell": {"a": 13.418, "b": 4.006, "c": 6.883, "beta": 120.74}, "sites": [["Pa", "2a", 0, 0, 0], ["Sb", "2d", 0, 0.5, 0.5], ["S", "4i", 0.1211, 0, 0.8015], ["S", "4i", 0.3785, 0, 0.7197]], "relaxed_in": "r²SCAN+rVV10", "starting_structure": "a calculated one from the Alexandria database"}, "ground_state": {"method": "r²SCAN+rVV10", "program": "our DFT code", "energy_above_hull_meV_per_atom": 57, "magnetic_order": "none"}, "run_times": {"this_property": ["Our DFT code, r²SCAN+rVV10 single point with Bader charges (6 atoms, 240 k-points): 42 s on 4 vCPUs (Intel Xeon)."]}}